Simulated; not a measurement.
{"formula": "BaHgSe2", "space_group": "Pmc2_1", "property": "point defect", "of": {"defect": "interstitial Se"}, "method": {"name": "r²SCAN+rVV10 supercell at one k-point, searched from several starting structures in PBEsol, corrected for its size, and set against HSE06's band edges", "program": "VASP 6.6.1, with our DFT code for the band edges and the permittivity, and pydefect 0.10.1 for the correction"}, "notes": ["Charges from +2 to −2 were calculated, in a supercell of 64 atoms whose images lie 11.6 Å apart. There, at one mean-value k-point, away from Γ, VASP relaxed 16 defect structures with PBEsol, and then, with r²SCAN+rVV10, the best at each charge that the defect held. A relaxation stops, often at its first step in the second functional, once it is predicted to gain under 4 meV more in the first or 8 meV in the second, and that gain is counted. One that runs out of steps may have up to 50 meV left. The size correction (after Kumagai and Oba) uses a static permittivity of 13.6 to 16.4 by axis.", "The remaining notes are on the crystal's structure and ground state.", "Without spin–orbit coupling, a narrow gap in r²SCAN+rVV10 of a compound of Sb, Te, Hg or Tl can be too wide as well as too narrow."], "caution": "Some of these results are doubtful; see the notes after them.", "values": {"host_band_gap_eV": 1.56, "stable_charges": [2, 1, 0, -2], "further_charges_may_be_stable": true, "transition_levels": [{"charges": "+2/+1", "above_valence_band_eV": 0.37, "below_conduction_band_eV": 1.19}, {"charges": "+1/0", "above_valence_band_eV": 0.43, "below_conduction_band_eV": 1.14}, {"charges": "0/-2", "above_valence_band_eV": 1.5, "below_conduction_band_eV": 0.06}], "formation_energy_with_fermi_level_at_valence_band_top_eV": {"+2": 0.16, "+1": 0.53, "0": 0.96, "-2": 3.96}, "formation_energy_with_fermi_level_in_mid_gap_eV": 0.96, "growth_for_these_energies": {"favours_the_defect": "most", "chemical_potentials_from_elements_at_0_K_eV": {"Se": -0.12}, "in_equilibrium_with": ["solid HgSe from the Materials Project", "solid Ba₂HgSe₅ (structure by analogy)"]}, "opposite_growth": {"chemical_potentials_from_elements_at_0_K_eV": {"Se": -0.63}, "in_equilibrium_with": ["elemental Hg", "solid Ba₂HgSe₃ (structure by analogy)"], "adds_to_formation_energy_eV": 0.51}, "unpaired_electrons": {"+2": 0, "+1": 1, "0": 0, "-2": 0}, "capture_of_a_carrier": {"charge_before": 1, "captures": "electron", "zero_phonon_line_eV": 1.14, "relaxation_energy_eV": 0.34, "mean_phonon_energy_meV": 15, "huang_rhys_factor": 22.2, "classical_barrier_to_nonradiative_capture_eV": 0.48, "emission_peak_if_radiative_eV": 0.8, "emission_width_at_300_K_eV": 0.31}}, "structure": {"cell": {"a": 4.374, "b": 14.906, "c": 7.608}, "sites": [["Ba", "2a", 0, 0.1012, 0], ["Ba", "2a", 0, 0.3916, 0.3201], ["Hg", "2b", 0.5, 0.1433, 0.5066], ["Hg", "2b", 0.5, 0.3515, 0.8395], ["Se", "2a", 0, 0.2263, 0.621], ["Se", "2b", 0.5, 0.0164, 0.2755], ["Se", "2b", 0.5, 0.2603, 0.1116], ["Se", "2b", 0.5, 0.4701, 0.6113]], "relaxed_in": "r²SCAN+rVV10", "starting_structure": "a measured one from the Crystallography Open Database"}, "ground_state": {"method": "r²SCAN+rVV10", "program": "our DFT code", "energy_above_hull_meV_per_atom": 0, "magnetic_order": "none"}, "notes_on_the_results": {"notes": ["Aligned by the mean electrostatic potential, HSE06's valence-band top lies 0.25 eV below r²SCAN+rVV10's, and its conduction-band bottom 0.16 eV above r²SCAN+rVV10's, whose gap is 1.15 eV with the supercell's settings. These values leave out spin–orbit coupling, which narrows the ground state's gap by 0.08 eV. Unless it is said below, a deep level stays put while those edges move, so its depth changes by that edge's shift.", "The level (0/−2) is where those two charges cross, but the charge −1 may be stable between them, since the search for a trapped hole found only one that has at most a quarter of its orbital on any one atom, and whose depth this method can't give. Such a carrier can still be a small polaron that one atom shares with its neighbours. By r²SCAN or r²SCAN+rVV10, with the self-interaction taken out, most that we examined had over two thirds of their orbital on seven atoms. The charge of 0 may not be stable at all, since the state at a charge of −1 may lie lower.", "At a charge of −2, it has 2 Hg at 2.55 Å, 2 Se at 3.07 Å and 2 Ba at 3.21 Å, and one Se atom has moved 1.1 Å away from it. At a charge of 0, it has 1 Se at 2.36 Å and 1 Hg at 2.70 Å, and one Hg atom has moved 0.9 Å away from it. At a charge of +1, with one unpaired electron and 73% of the atoms' spin on three Se, it has 1 Se at 2.31 Å and 1 Hg at 2.75 Å, and one Hg atom has moved 1.0 Å away from it. At a charge of +2, it has 2 Se at 2.39 Å and 1 Hg at 2.78 Å, and one Hg atom has moved 1.7 Å away from it.", "From its element at 0 K, whatever else that would form, it costs 0.12 eV less.", "At a charge of +1 the defect can capture an electron from the conduction-band bottom, which frees 1.14 eV. The atoms then move, by 5.9 amu^½ Å in mass-weighted distance, and give 0.34 eV to phonons, so the emission peaks at 0.80 eV. Of that relaxation, 0.11 eV is the correction for the cell's size, mostly for the ions' polarisation beyond it. The motion and its forces are only those within the cell. By the forces that set off that motion, the phonons' mean energy is 15 meV, and so the Huang–Rhys factor is 22. That makes the band 0.17 eV wide at half its height in the cold, and 0.31 eV at 300 K. The two states' parabolas cross 0.48 eV up, which is the classical barrier to capture without light. Any error in HSE06's gap passes into these energies. Stiff modes rule the phonons' mean energy, so the Huang–Rhys factor is a lower bound. In our tests in GaN, this method's emission peaks were 0.15 to 0.9 eV too low.", "These further numbers aren't settled. At a charge of −1 the search for a trapped hole found one that is bound by 1.09 eV, but only 19% of it lies on its leading atom.", "The level (0/−2) lies inside r²SCAN's own conduction band, and would leave the gap if it moved with that edge to HSE06's. The level (0/−2) lies so near the conduction-band bottom that the charge −2 may not be stable. The charge +1 is stable by only 0.03 eV, which is within this method's error, so it may not be stable at all. Each charge's spin was chosen at a k-point that splits degenerate levels, and in PBEsol unless another came close there, so a higher one may be the true one. Only its likeliest places were calculated, so a lower one may have been missed. Only the nearest neighbours are listed, so longer bonds may be left out."], "on_the_method": {"known_error": "This sort of defect wasn't checked systematically, but donors' levels deeper than 0.1 eV were 0.4 eV from measured ones on average, and anion vacancies' 0.6 eV; formation energies were 0.5 eV off for Schottky and Frenkel pairs, nearly all in halides, and a like calculation of neutral oxygen vacancies was 0.8 eV off."}}, "run_times": {"this_property": ["Our DFT code, r²SCAN single point, 2 runs (16 atoms): 19 s (24 k-points) and 53 s (80 k-points) on 4 vCPUs (AMD EPYC).", "Our DFT code, r²SCAN single point with band energies (16 atoms, 24 k-points, bands at 44 k-points): 22 s on 16 vCPUs (Intel Xeon).", "Our DFT code, r²SCAN single point with band energies, 2 runs (16 atoms, 24 k-points): 22 s (bands at 7 k-points) and 26 s (bands at 8 k-points) on 4 vCPUs (AMD EPYC).", "Our DFT code, HSE06 single point with band energies (16 atoms, 30 k-points, bands at 2 k-points): 3.6 min on 32 vCPUs (Intel Xeon).", "Our DFT code, r²SCAN single point with band energies (16 atoms, 40 k-points, bands at 4 k-points): 28 s on 4 vCPUs (AMD EPYC).", "Our DFT code, r²SCAN DFPT Γ-point phonons, permittivity and Born charges with their ground state (16 atoms, 60 k-points, 180-point k-mesh for the density and further k-points of its own for the field's response): 4.5 min on 16 vCPUs (AMD EPYC).", "pydefect, finite-size charge corrections, 23 runs: 2 to 6 s each on 4 vCPUs, summing to 62 s.", "Its runs, timed or not, include those on the perfect crystal, and any on an element, but not those behind its hull of competing phases."]}}